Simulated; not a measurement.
{"formula": "LaAu2AlGe", "space_group": "P4/nmm", "property": "Bader charges", "method": {"name": "r²SCAN, with Bader's analysis of the density", "program": "our DFT code", "known_error": "In our tests on over 100 crystals, our DFT code's and VASP's mean charges of an element differed by 0.01 e in the median, and by about 0.3 e at most, in perchlorates, where our DFT code's match a calculation with all the electrons."}, "notes": ["Sites are numbered by element in the order of the structure's list, and are given only where an element's atoms differ by 0.05 e or more.", "A Bader charge is not an oxidation state: in a salt it's usually smaller, and in an alloy it also counts how the atoms share the space.", "Our own script averages the atoms' charges, and gives any maximum of the density on a bond between two like atoms of a non-metal or metalloid to those atoms.", "Electrons between the atoms, as in an electride, count as an atom's unless the density has a maximum there.", "The values leave out spin–orbit coupling."], "structure": {"origin_choice": 2, "cell": {"a": 4.397, "c": 10.762}, "sites": [["La", "2c", 0.25, 0.25, 0.2407], ["Au", "2a", 0.75, 0.25, 0], ["Au", "2c", 0.25, 0.25, 0.6257], ["Al", "2b", 0.75, 0.25, 0.5], ["Ge", "2c", 0.25, 0.25, 0.8616]], "relaxed_in": "r²SCAN", "starting_structure": "a calculated one from the Open Quantum Materials Database"}, "values": {"mean_charges_e": {"La": 1.62, "Au": -1.63, "Al": 1.69, "Ge": -0.04}, "charges_of_unlike_sites_e": {"Au1": -0.71, "Au2": -2.56}, "mean_basin_volumes_Å3": {"La": 22.2, "Au": 27.6, "Al": 8.8, "Ge": 17.9}}, "ground_state": {"method": "r²SCAN", "program": "our DFT code", "energy_above_hull_meV_per_atom": 0, "magnetic_order": "none"}, "run_times": {"this_property": ["Our DFT code, r²SCAN single point with Bader charges (10 atoms, 432 k-points): 25 s on 4 vCPUs (AMD EPYC)."]}}